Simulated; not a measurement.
{"series": "abstraction by a radical, as the reaction changes (crystal: AlN; face: (0001); cover of the other sites: H; at a surface Al atom, with one top atom in four uncovered)", "what_changes": "the reaction", "about": "These values are gathered from the members' own records, and the series may have further members that aren't given here. A pair of members is compared in the methods that have both. The methods disagree on it if two put it in opposite orders, each by more than any stated margin, and it's otherwise too close to tell if one is within that margin. Signs are counted likewise. A percentage is null where the mean size is within the margin. Agreement between methods doesn't show that they're right.", "quantities": [{"quantity": "the largest rise on the whole way from the reactants to the products, any desorption included, in eV", "methods_and_checks": ["Plane-wave PAW DFT on slabs in the DFT code, with no zero-point terms. A learned potential proposed the structures, r²SCAN+rVV10 converged them, and any other method is a single point on those. This sort of step missed our check against measurements. Against 3 measured activation energies for an H atom to take hydrogen from silicon or diamond, with zero-point terms added and the lowest of our mechanisms for each, r²SCAN+rVV10 was off by 0.15 eV on average (131% of their mean size), and too low in each. Most of that error is diamond's, as silicon has almost no barrier. RPBE has no dispersion term, so can put a state that dispersion binds, as it does a large adsorbed molecule, far too high. The methods' agreement is therefore also counted without it."], "members": [{"member": "CH₃(g) + H* → CH₄(g)", "r²SCAN+rVV10": 0.59, "HSE06-D3(BJ)": 0.63, "rev-vdW-DF2": 0.46, "RPBE": 0.36, "ωB97M-V": 0.6}, {"member": "H(g) + H* → H₂(g)", "note": "No saddle was found.", "r²SCAN+rVV10": 0.44, "HSE06-D3(BJ)": 0.46, "rev-vdW-DF2": 0.34, "RPBE": 0.14, "ωB97M-V": 0.43}, {"member": "NH₂(g) + H* → NH₃(g)", "note": "No saddle was found.", "r²SCAN+rVV10": 2.67, "HSE06-D3(BJ)": 2.67, "rev-vdW-DF2": 2.43, "RPBE": 1.91}], "agreement": {"margin": 0.03, "all methods but RPBE": {"on_each_member's_sign": {"agree": 3, "disagree": 0}, "on_each_pair's_order": {"agree": 3, "disagree": 0}}, "all methods": {"on_each_member's_sign": {"agree": 3, "disagree": 0}, "on_each_pair's_order": {"agree": 3, "disagree": 0}}, "HSE06-D3(BJ) against r²SCAN+rVV10": {"on_each_member's_sign": {"agree": 3, "disagree": 0}, "on_each_pair's_order": {"agree": 3, "disagree": 0}, "mean_difference": 0.02, "mean_absolute_difference_as_percent_of_the_mean_size": 1.6, "mean_absolute_difference_in_changes_between_members_as_percent_of_their_mean_size": 1.8}, "rev-vdW-DF2 against r²SCAN+rVV10": {"on_each_member's_sign": {"agree": 3, "disagree": 0}, "on_each_pair's_order": {"agree": 3, "disagree": 0}, "mean_difference": -0.157, "mean_absolute_difference_as_percent_of_the_mean_size": 12.7, "mean_absolute_difference_in_changes_between_members_as_percent_of_their_mean_size": 6.3}, "ωB97M-V against r²SCAN+rVV10": {"on_each_member's_sign": {"agree": 2, "disagree": 0}, "on_each_pair's_order": {"agree": 1, "disagree": 0}, "mean_difference": 0.0, "mean_absolute_difference_as_percent_of_the_mean_size": 1.9, "mean_absolute_difference_in_changes_between_members_as_percent_of_their_mean_size": 13.3}, "RPBE against r²SCAN+rVV10": {"on_each_member's_sign": {"agree": 3, "disagree": 0}, "on_each_pair's_order": {"agree": 3, "disagree": 0}, "mean_difference": -0.43, "mean_absolute_difference_as_percent_of_the_mean_size": 34.9, "mean_absolute_difference_in_changes_between_members_as_percent_of_their_mean_size": 23.8}}}, {"quantity": "the adsorption energy, in eV", "methods_and_checks": ["Plane-wave PAW DFT on slabs in the DFT code, with no zero-point terms. A learned potential proposed the structures, r²SCAN+rVV10 converged them, and any other method is a single point on those. This sort of step missed our check against measurements. Against 3 measured activation energies for an H atom to take hydrogen from silicon or diamond, with zero-point terms added and the lowest of our mechanisms for each, r²SCAN+rVV10 was off by 0.15 eV on average (131% of their mean size), and too low in each. Most of that error is diamond's, as silicon has almost no barrier. RPBE has no dispersion term, so can put a state that dispersion binds, as it does a large adsorbed molecule, far too high. The methods' agreement is therefore also counted without it."], "members": [{"member": "CH₃(g) + H* → CH₄(g)", "r²SCAN+rVV10": -1.07, "HSE06-D3(BJ)": -1.09, "rev-vdW-DF2": -1.03, "RPBE": -0.53, "ωB97M-V": -1.06}, {"member": "NH₂(g) + H* → NH₃(g)", "r²SCAN+rVV10": -2.53, "HSE06-D3(BJ)": -2.42, "rev-vdW-DF2": -2.5, "RPBE": -1.94}], "agreement": {"margin": 0.03, "all methods but RPBE": {"on_each_member's_sign": {"agree": 2, "disagree": 0}, "on_each_pair's_order": {"agree": 1, "disagree": 0}}, "all methods": {"on_each_member's_sign": {"agree": 2, "disagree": 0}, "on_each_pair's_order": {"agree": 1, "disagree": 0}}, "HSE06-D3(BJ) against r²SCAN+rVV10": {"on_each_member's_sign": {"agree": 2, "disagree": 0}, "on_each_pair's_order": {"agree": 1, "disagree": 0}, "mean_difference": 0.045, "mean_absolute_difference_as_percent_of_the_mean_size": 3.6, "mean_absolute_difference_in_changes_between_members_as_percent_of_their_mean_size": 8.9}, "rev-vdW-DF2 against r²SCAN+rVV10": {"on_each_member's_sign": {"agree": 2, "disagree": 0}, "on_each_pair's_order": {"agree": 1, "disagree": 0}, "mean_difference": 0.035, "mean_absolute_difference_as_percent_of_the_mean_size": 1.9, "mean_absolute_difference_in_changes_between_members_as_percent_of_their_mean_size": 0.7}, "RPBE against r²SCAN+rVV10": {"on_each_member's_sign": {"agree": 2, "disagree": 0}, "on_each_pair's_order": {"agree": 1, "disagree": 0}, "mean_difference": 0.565, "mean_absolute_difference_as_percent_of_the_mean_size": 31.4, "mean_absolute_difference_in_changes_between_members_as_percent_of_their_mean_size": 3.4}}}, {"quantity": "the reaction energy, in eV", "methods_and_checks": ["Plane-wave PAW DFT on slabs in the DFT code, with no zero-point terms. A learned potential proposed the structures, r²SCAN+rVV10 converged them, and any other method is a single point on those. This sort of step missed our check against measurements. Against 3 measured activation energies for an H atom to take hydrogen from silicon or diamond, with zero-point terms added and the lowest of our mechanisms for each, r²SCAN+rVV10 was off by 0.15 eV on average (131% of their mean size), and too low in each. Most of that error is diamond's, as silicon has almost no barrier. RPBE has no dispersion term, so can put a state that dispersion binds, as it does a large adsorbed molecule, far too high. The methods' agreement is therefore also counted without it."], "members": [{"member": "CH₃(g) + H* → CH₄(g)", "r²SCAN+rVV10": -0.96, "HSE06-D3(BJ)": -1.01, "rev-vdW-DF2": -1.11, "RPBE": -1.15, "ωB97M-V": -0.85}, {"member": "H(g) + H* → H₂(g)", "r²SCAN+rVV10": -0.95, "HSE06-D3(BJ)": -0.79, "rev-vdW-DF2": -1.08, "RPBE": -1.07, "ωB97M-V": -0.68}, {"member": "NH₂(g) + H* → NH₃(g)", "r²SCAN+rVV10": -1.09, "HSE06-D3(BJ)": -1.12, "rev-vdW-DF2": -1.25, "RPBE": -1.26}], "agreement": {"margin": 0.03, "all methods but RPBE": {"on_each_member's_sign": {"agree": 3, "disagree": 0}, "on_each_pair's_order": {"agree": 2, "disagree": 0, "too_close_to_tell": 1}}, "all methods": {"on_each_member's_sign": {"agree": 3, "disagree": 0}, "on_each_pair's_order": {"agree": 2, "disagree": 0, "too_close_to_tell": 1}}, "HSE06-D3(BJ) against r²SCAN+rVV10": {"on_each_member's_sign": {"agree": 3, "disagree": 0}, "on_each_pair's_order": {"agree": 2, "disagree": 0, "too_close_to_tell": 1}, "mean_difference": 0.0267, "mean_absolute_difference_as_percent_of_the_mean_size": 8.0, "mean_absolute_difference_in_changes_between_members_as_percent_of_their_mean_size": 150.0}, "rev-vdW-DF2 against r²SCAN+rVV10": {"on_each_member's_sign": {"agree": 3, "disagree": 0}, "on_each_pair's_order": {"agree": 2, "disagree": 0, "too_close_to_tell": 1}, "mean_difference": -0.147, "mean_absolute_difference_as_percent_of_the_mean_size": 14.7, "mean_absolute_difference_in_changes_between_members_as_percent_of_their_mean_size": 21.4}, "ωB97M-V against r²SCAN+rVV10": {"on_each_member's_sign": {"agree": 2, "disagree": 0}, "on_each_pair's_order": {"agree": 0, "disagree": 0, "too_close_to_tell": 1}, "mean_difference": 0.19, "mean_absolute_difference_as_percent_of_the_mean_size": 19.9, "mean_absolute_difference_in_changes_between_members_as_percent_of_their_mean_size": null}, "RPBE against r²SCAN+rVV10": {"on_each_member's_sign": {"agree": 3, "disagree": 0}, "on_each_pair's_order": {"agree": 2, "disagree": 0, "too_close_to_tell": 1}, "mean_difference": -0.16, "mean_absolute_difference_as_percent_of_the_mean_size": 16.0, "mean_absolute_difference_in_changes_between_members_as_percent_of_their_mean_size": 50.0}}}]}